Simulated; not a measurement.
{"formula": "Rb2PuI2Br4", "space_group": "C2/m", "property": "altermagnetism and spin splitting", "method": {"name": "r²SCAN+U (U = 1 eV on Pu)", "program": "dft", "known_error": "Its classing of a given order agreed with a second analysis for all 137 antiferromagnets in our tests, so it is as sure as the calculated order and structure."}, "notes": ["The values leave out spin–orbit coupling.", "The remaining notes are on the crystal's structure and ground state.", "The moments on plutonium are the spins alone, without the orbital moment, which opposes the spin and is usually as large or larger. The real moments on plutonium, and their order, may be quite different, or they may vanish.", "An order of f orbitals can distort a crystal far more here than it really does.", "r²SCAN+U can choose the wrong magnetic order, or give one to a crystal that really has none."], "structure": {"cell": {"a": 13.92, "b": 7.803, "c": 8.058, "beta": 123.33}, "sites": [["Rb", "4i", 0.2403, 0, 0.7038], ["Pu", "2a", 0, 0, 0], ["I", "4i", 0.2554, 0, 0.1834], ["Br", "8j", 0.0381, 0.2447, 0.278]], "relaxed_in": "r²SCAN+U (U = 1 eV on Pu)", "starting_structure": "a calculated one from the Alexandria database"}, "values": {"is_altermagnet": false, "largest_spin_moment_within_a_sphere_μB": 4.1}, "ground_state": {"method": "r²SCAN+U", "program": "dft", "energy_above_hull_meV_per_atom": 54, "magnetic_order": "antiferromagnetic"}, "notes_on_the_results": {"notes": ["In the calculated order, spins are parallel out to 7.80 Å, and opposed in all of the Pu–Pu pairs at 7.98 Å and in all at 8.06 Å. The real crystal's pattern can be another.", "It isn't an altermagnet, since a translation takes one spin's atoms to the other's, which makes the two spins' bands the same at every k-point. None of the orders that were searched is one.", "The remaining notes are on the crystal's structure and ground state.", "The crystal's relaxation began in space group I4/mmm with 9 atoms in the primitive cell, and didn't keep that symmetry."]}}